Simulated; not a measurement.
{"formula": "Y5O4F7", "space_group": "Aea2", "property": "effective masses", "method": {"name": "r²SCAN without spin–orbit coupling or phonons, as the bare bands' conductivity masses, averaged over each edge's carriers at 300 K", "program": "The DFT code and BoltzTraP2 26.3.1", "known_error": "In our tests against HSE06 with spin–orbit coupling, r²SCAN's mean masses were 8% off for the electrons of 12 semiconductors and 13% off for the holes of nine, which were mostly too light."}, "notes": ["A carrier's mass is the harmonic mean over directions.", "The distance to the next band is the least at one k-point, among the states within 0.1 eV of the edge.", "A density-of-states mass gives the effective density of states at 300 K, and can lie under the conductivity mass where a band isn't parabolic.", "Values are capped at 50 mₑ. A heavier mass is only rough, and the interpolation's noise can make it far too light.", "The remaining notes are on the crystal's structure and ground state.", "The gap in r²SCAN is typically 20 to 30% too narrow, by our tests."], "structure": {"cell": {"a": 10.83, "b": 27.65, "c": 5.541}, "sites": [["Y", "8b", 0.1032, 0.0497, 0], ["Y", "8b", 0.1036, 0.3525, 0.4427], ["Y", "8b", 0.1045, 0.4506, 0.9937], ["Y", "8b", 0.1081, 0.1483, 0.4708], ["Y", "8b", 0.1122, 0.2486, 0.0206], ["O", "4a", 0, 0, 0.2587], ["O", "4a", 0, 0, 0.7585], ["O", "8b", 0.0127, 0.3972, 0.7192], ["O", "8b", 0.0138, 0.1002, 0.7165], ["O", "8b", 0.0172, 0.2025, 0.741], ["F", "8b", 0.0263, 0.2999, 0.7418], ["F", "8b", 0.192, 0.2436, 0.3946], ["F", "8b", 0.1962, 0.1704, 0.0976], ["F", "8b", 0.2123, 0.3234, 0.0915], ["F", "8b", 0.2292, 0.4113, 0.3172], ["F", "8b", 0.2274, 0.0866, 0.339], ["F", "8b", 0.2476, -0.0011, 0.1542]], "relaxed_in": "r²SCAN", "starting_structure": "a calculated one from the Materials Project"}, "values": {"electron_mass_mₑ": 2.3, "electron_masses_by_direction_mₑ": {"along c": 1.8, "along a": 2.1, "along b": 4.0}, "electron_density_of_states_mass_mₑ": 1.6, "effective_density_of_conduction_states_at_300_K_per_cm3": 5e+19, "conduction_bottom_at": "Γ", "distance_to_the_next_conduction_band_eV": 0.0, "hole_mass_mₑ": 2.2, "hole_masses_by_direction_mₑ": {"along c": 0.75, "along a": 16, "along b": "over 50"}, "hole_density_of_states_mass_mₑ": 4.4, "effective_density_of_valence_states_at_300_K_per_cm3": 2.3e+20, "valence_top_at": "Γ", "distance_to_the_next_valence_band_eV": 0.0}, "ground_state": {"method": "r²SCAN", "program": "dft", "energy_above_hull_meV_per_atom": 13, "magnetic_order": "none"}, "notes_on_the_results": {"notes": ["Holes, whose edge lies at Γ: 0.75 mₑ along c, 16.5 along a and over 39000 along b, with a harmonic mean of 2.15. Their density-of-states mass, with all bands and valleys, is 4.40 mₑ. At the edge's own wavevector, the next band lies 0.06 eV lower. Among the states within 0.1 eV of the edge, that vertical distance falls to zero."]}, "run_times": {"this_property": ["r²SCAN single point with band energies, 5 runs (64 atoms, 20 k-points): from 50 s (bands at 26 k-points) to 8.0 min (bands at 320 k-points) on 16 vCPUs (Intel Xeon), summing to 24 min.", "BoltzTraP2, band interpolation and Boltzmann transport (64 atoms, 19 bands, 326 irreducible k-points): 4 s on 4 vCPUs (Intel Xeon).", "Together these used 6.5 vCPU-hours."]}}